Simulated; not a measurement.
{"formula": "Ti", "space_group": "Cmcm", "property": "electric field gradients and quadrupole couplings", "method": {"name": "r²SCAN", "program": "dft", "known_error": "In our tests on 74 crystals, none a known magnet or with a U, 83 quadrupole couplings lay typically 10% from the measured ones, but small ones can be far off, and in four salts with nearly degenerate d orbitals Fe's Mössbauer splittings were mostly 1.6 to 3 times too large."}, "notes": ["The gradients are for atoms at rest. Vzz is the tensor's principal value of largest size. A coupling is the size of eQVzz/h, for the isotope's tabulated quadrupole moment Q (Stone, IAEA, INDC(NDS)-0833, 2021). A site's number counts its element's sites in the structure's order.", "The gradients are those of the magnetic state, whose order, uneven filling of the orbitals or slight distortion can give a site a gradient or an asymmetry that the structure's symmetry forbids. Where it makes a site's atoms differ, the largest is given. An NQR line leaves out the hyperfine field of that order, which would split it."], "caution": "Some of these results are doubtful; see the notes after them.", "structure": {"cell": {"a": 2.811, "b": 10.767, "c": 4.56}, "sites": [["Ti", "4c", 0, 0.0631, 0.25], ["Ti", "4c", 0, 0.3178, 0.25]], "relaxed_in": "r²SCAN", "starting_structure": "a calculated one from the Alexandria database"}, "values": {"sites": {"Ti1": {"Vzz_1e21_V_per_m2": 0.31, "asymmetry": 0.85, "Vzz_axis": "along c", "isotope": "49Ti", "quadrupole_coupling_size_MHz": 1.88, "highest_NQR_line_MHz": 0.371}, "Ti2": {"Vzz_1e21_V_per_m2": 2.37, "asymmetry": 0.25, "Vzz_axis": "along b (towards a neighbouring Ti)", "isotope": "49Ti", "quadrupole_coupling_size_MHz": 14.2, "highest_NQR_line_MHz": 3.02}}}, "ground_state": {"method": "r²SCAN", "program": "dft", "energy_above_hull_meV_per_atom": 29, "magnetic_order": "ferrimagnetic"}, "notes_on_the_results": {"notes": ["Where the asymmetry is near 1, Vzz's sign and axis say little.", "The remaining notes are on the crystal's structure and ground state.", "The crystal lies 29 meV per atom above another structure of this formula, one from the Materials Project in space group P6/mmm.", "DFT often gives a metal weak moments that the real one lacks, so this one's may not be real."]}, "run_times": {"this_property": ["r²SCAN single point with electric field gradients, 2 runs (4 atoms, spin-polarised): 42 s (6,048 k-points) and 93 s (15,288 k-points) on 16 vCPUs (AMD EPYC)."]}}